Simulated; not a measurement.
{"formula": "MgZrF6", "space_group": "Fm-3m", "property": "effective masses", "method": {"name": "r²SCAN without spin–orbit coupling or phonons, as the bare bands' conductivity masses, averaged over each edge's carriers at 300 K", "program": "The DFT code and BoltzTraP2 26.3.1"}, "notes": ["The distance to the next band is the least at one k-point, among the states within 0.1 eV of the edge.", "The remaining notes are on the crystal's structure and ground state.", "The gap of a halide in r²SCAN is typically 25 to 35% too narrow, by our tests."], "caution": "Some of these results are doubtful; see the notes after them.", "structure": {"cell": {"a": 7.981}, "sites": [["Mg", "4a", 0, 0, 0], ["Zr", "4b", 0.5, 0.5, 0.5], ["F", "24e", 0.2479, 0, 0]], "relaxed_in": "r²SCAN", "starting_structure": "a calculated one from the Materials Project"}, "values": {"electron_mass_mₑ": 12, "electron_density_of_states_mass_mₑ": 27, "effective_density_of_conduction_states_at_300_K_per_cm3": 3.5e+21, "conduction_bottom_at": "Γ", "distance_to_the_next_conduction_band_eV": 0.0, "hole_mass_mₑ": 3.9, "hole_density_of_states_mass_mₑ": 18, "effective_density_of_valence_states_at_300_K_per_cm3": 1.8e+21, "valence_top_at": "Γ", "distance_to_the_next_valence_band_eV": 0.0}, "ground_state": {"method": "r²SCAN", "program": "dft", "energy_above_hull_meV_per_atom": 0, "magnetic_order": "none"}, "notes_on_the_results": {"notes": ["Three bands meet at the conduction bottom.", "Three bands meet at the valence top."], "on_the_method": {"known_error": "We have no test on bands as narrow as its electrons' and holes', whose masses depend strongly on the functional, and whose real carriers often hop as small polarons."}}, "run_times": {"this_property": ["r²SCAN single point with band energies, 4 runs (8 atoms, 4×4×4 k-mesh): from 5 s (bands at 1 k-point) to 10 s (bands at 117 k-points) on 4 vCPUs (AMD EPYC), summing to 31 s.", "r²SCAN single point with band energies, 2 runs (8 atoms, 4×4×4 k-mesh, bands at 320 k-points): 7 to 10 s each on 16 vCPUs (AMD EPYC).", "BoltzTraP2, band interpolation and Boltzmann transport (8 atoms, 9 bands, 251 irreducible k-points): 12 s on 4 vCPUs (AMD EPYC).", "Together these used 7.4 vCPU-minutes."]}}